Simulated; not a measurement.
{"formula": "Ba3YTe4", "space_group": "P2/c", "property": "band gap", "method": {"name": "HSE06, without phonons or spin–orbit coupling, but for the values that name the coupling", "program": "dft", "known_error": "In our tests HSE06 closed several narrow gaps, of up to 0.3 eV, and an optical one of 0.75 eV. A zero can also be false where the real crystal has a lower symmetry."}, "notes": ["The calculation keeps the crystal's symmetry, so it could miss a gap that needs orbitals or charges to order, or atoms to pair."], "values": {"band_gap_eV": 0.0, "band_gap_with_spin_orbit_eV": 0.0}, "structure": {"cell": {"a": 8.346, "b": 9.587, "c": 8.215, "beta": 109.61}, "sites": [["Ba", "2e", 0, 0.123, 0.25], ["Ba", "2e", 0, 0.625, 0.25], ["Ba", "2f", 0.5, 0.3748, 0.25], ["Y", "2f", 0.5, 0.8782, 0.25], ["Te", "4g", 0.2643, 0.3572, 0.5169], ["Te", "4g", 0.2777, 0.1118, 0.9984]], "relaxed_in": "r²SCAN+rVV10", "starting_structure": "a calculated one from the Alexandria database"}, "ground_state": {"method": "r²SCAN+rVV10", "program": "dft", "energy_above_hull_meV_per_atom": 47, "band_gap_eV": 0.0, "band_gap_with_spin_orbit_eV": 0.0, "magnetic_order": "none"}, "notes_on_the_results": {"notes": ["When HSE06 is made self-consistent with spin–orbit coupling, there is still no gap."]}, "run_times": {"this_property": ["HSE06 single point with band energies (16 atoms, 24 k-points, bands at 7 k-points): 57 s on 32 vCPUs (Intel Xeon).", "r²SCAN+SOC single point with band energies (16 atoms, 48 k-points, with a search for the band edges over many further k-points): 86 s on 16 vCPUs (Intel Xeon).", "HSE06+SOC single point with band energies (16 atoms, 24 k-points, bands at 3 k-points): 15 min on 8 vCPUs (Intel Xeon).", "r²SCAN single point (16 atoms, 16 k-points): 24 s on 4 vCPUs (Intel Xeon).", "r²SCAN single point (16 atoms, 144 k-points): 11 s on 16 vCPUs (AMD EPYC).", "r²SCAN single point with band energies (16 atoms, 72 k-points, bands at 147 k-points): 69 s on 16 vCPUs (Intel Xeon).", "Together these used 3.3 vCPU-hours."]}}